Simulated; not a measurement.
{"formula": "GeSb2Te4", "space_group": "Pbam", "property": "phonon spectrum", "method": {"name": "harmonic phonons by finite displacements in r²SCAN+rVV10", "program": "The DFT code for the forces and phonopy 4.13 for the interpolation, with our own scripts for the force constants and sums", "known_error": "In our tests of r²SCAN on insulators without moments, the highest optical frequency at Γ, without any longitudinal shift, was typically 1.3% from the measured one (91 crystals) and the entropy at 298 K 1.2% (62), with nine in ten within about 6 and 4%, but one soft polar mode was 30% too low."}, "notes": ["The force constants are from frozen waves at 8 distinct wavevectors, on a superlattice that is at least 8 Å across. The softest waves were calculated again with more k-points.", "The band gap in r²SCAN+rVV10 is too small for Born charges, so the LO–TO splitting is left out near Γ, and the top of each band of modes may be too low. So may the highest frequency, and any gap between the bands may be too wide or not be real.", "The sums over the modes are given whether or not the crystal survives to each temperature, and leave out anharmonicity and thermal expansion.", "An instability between the calculated wavevectors could be missed, as could a weak one to a uniform strain.", "The Debye temperature is that of a Debye spectrum with the same mean frequency, and can lie far from the usual one, which rests on the sound waves.", "The dispersion's lines are in the reciprocal axes of the conventional cell, and run from Γ up to the wave that doubles the primitive cell. A point with * is interpolated, which is least sure for the lowest branches, and can make a real mode imaginary. On a superlattice under 10 Å across, a low mode with * can be off by half or more, as one was in our test of HfVGe. Without the LO–TO splitting, its longitudinal modes may be too low at ζ = 0, and any interpolated point is less sure.", "Wavevectors q are in the reciprocal axes of the conventional cell.", "The values leave out spin–orbit coupling.", "The remaining notes are on the crystal's structure and ground state.", "Without spin–orbit coupling, a narrow gap in r²SCAN+rVV10 of a compound of Sb, Te, Hg or Tl can be too wide as well as too narrow."], "caution": "Some of these results are doubtful; see the notes after them.", "structure": {"cell": {"a": 8.022, "b": 14.026, "c": 4.152}, "sites": [["Ge", "2a", 0, 0, 0], ["Sb", "4h", 0.1686, 0.3593, 0.5], ["Te", "4g", 0.1021, 0.8003, 0], ["Te", "4h", 0.2444, 0.0512, 0.5]], "relaxed_in": "r²SCAN+rVV10", "starting_structure": "a calculated one from the Alexandria database"}, "values": {"has_imaginary_modes": false, "highest_frequency_cm-1": 185, "optical_frequencies_at_gamma_cm-1": [24, 25, 33, 33, 34, 38, 40, 43, 47, 49, 54, 58, 68, 79, 88, 88, 88, 96, 97, 101, 105, 106, 106, 107, 110, 125, 126, 128, 131, 139, 139, 157, 164, 165, 169, 170, 171, 178, 185], "frequencies_at_zone_boundary_cm-1": {"q = (1/2, 1/2, 0)": [11, 11, 21, 21, 28, 28, 40, 40, 44, 44, 46, 46, 47, 47, 63, 63, 84, 84, 87, 87, 93, 93, 103, 103, 106, 106, 108, 108, 124, 124, 131, 131, 147, 147, 159, 159, 167, 167, 174, 174, 181, 181], "q = (1/2, 0, 0)": [11, 11, 23, 23, 30, 30, 36, 36, 44, 44, 45, 45, 48, 48, 64, 64, 84, 84, 87, 87, 93, 93, 103, 103, 106, 106, 108, 108, 124, 124, 131, 131, 147, 147, 160, 160, 165, 165, 174, 174, 181, 181], "q = (0, 1/2, 0)": [16, 16, 17, 17, 23, 23, 35, 35, 41, 41, 42, 42, 52, 52, 63, 63, 84, 84, 88, 88, 97, 97, 103, 103, 106, 106, 109, 109, 125, 125, 130, 130, 140, 140, 160, 160, 170, 170, 172, 172, 183, 183], "q = (0, 0, 1/2)": [30, 39, 40, 42, 44, 45, 46, 47, 52, 54, 58, 61, 63, 70, 73, 78, 80, 80, 90, 91, 96, 96, 97, 99, 102, 106, 109, 112, 120, 122, 123, 125, 142, 145, 145, 146, 155, 162, 167, 168, 169, 171], "q = (0, 1/2, 1/2)": [36, 36, 42, 42, 43, 43, 47, 47, 53, 53, 58, 58, 68, 68, 77, 77, 79, 79, 91, 91, 96, 96, 98, 98, 104, 104, 111, 111, 122, 122, 124, 124, 144, 144, 145, 145, 160, 160, 168, 168, 170, 170], "q = (1/2, 1/2, 1/2)": [37, 37, 42, 42, 44, 44, 47, 47, 51, 51, 57, 57, 70, 70, 73, 73, 76, 76, 93, 93, 96, 96, 100, 100, 104, 104, 114, 114, 125, 125, 126, 126, 134, 134, 144, 144, 159, 159, 164, 164, 176, 176], "q = (1/2, 0, 1/2)": [37, 37, 42, 42, 44, 44, 48, 48, 50, 50, 57, 57, 70, 70, 73, 73, 77, 77, 93, 93, 96, 96, 100, 100, 104, 104, 115, 115, 124, 124, 126, 126, 134, 134, 144, 144, 159, 159, 164, 164, 176, 176]}, "dispersion_cm-1": {"(ζ, 0, 0)": {"ζ = 0": [0, 0, 0, 24, 25, 33, 33, 34, 38, 40, 43, 47, 49, 54, 58, 68, 79, 88, 88, 89, 96, 97, 101, 105, 105, 106, 107, 110, 125, 126, 128, 131, 139, 139, 157, 164, 165, 169, 170, 171, 178, 185], "ζ = 1/4*": [4, 15, 17, 20, 26, 30, 36, 38, 40, 43, 44, 47, 47, 52, 60, 67, 82, 87, 87, 87, 95, 95, 102, 104, 105, 106, 106, 110, 125, 125, 129, 131, 143, 144, 158, 164, 165, 166, 170, 175, 178, 184], "ζ = 1/2": [11, 11, 23, 23, 30, 30, 36, 36, 44, 44, 45, 45, 48, 48, 64, 64, 84, 84, 87, 87, 93, 93, 103, 103, 106, 106, 108, 108, 124, 124, 131, 131, 147, 147, 160, 160, 165, 165, 174, 174, 181, 181]}, "(0, ζ, 0)": {"ζ = 0": [0, 0, 0, 24, 25, 33, 33, 34, 38, 40, 43, 47, 49, 54, 58, 68, 79, 88, 88, 89, 96, 97, 101, 105, 105, 106, 107, 110, 125, 126, 128, 131, 139, 139, 157, 164, 165, 169, 170, 171, 178, 185], "ζ = 1/4*": [9, 9, 12, 22, 23, 30, 34, 34, 39, 40, 43, 45, 51, 54, 59, 67, 80, 87, 88, 88, 97, 97, 102, 105, 106, 106, 108, 110, 125, 126, 129, 131, 139, 140, 158, 162, 168, 170, 171, 171, 179, 185], "ζ = 1/2": [16, 16, 17, 17, 23, 23, 35, 35, 41, 41, 42, 42, 52, 52, 63, 63, 84, 84, 88, 88, 97, 97, 103, 103, 106, 106, 109, 109, 125, 125, 130, 130, 140, 140, 160, 160, 170, 170, 172, 172, 183, 183]}, "(0, 0, ζ)": {"ζ = 0": [0, 0, 0, 24, 25, 33, 33, 34, 38, 40, 43, 47, 49, 54, 58, 68, 79, 88, 88, 89, 96, 97, 101, 105, 105, 106, 107, 110, 125, 126, 128, 131, 139, 139, 157, 164, 165, 169, 170, 171, 178, 185], "ζ = 1/4*": [21, 23, 23, 27, 29, 30, 47, 47, 52, 57, 59, 60, 61, 62, 75, 75, 81, 81, 87, 90, 90, 91, 103, 103, 103, 106, 112, 115, 129, 130, 131, 131, 135, 136, 149, 152, 160, 161, 168, 169, 171, 175], "ζ = 1/2": [30, 39, 40, 42, 44, 45, 46, 47, 52, 54, 58, 61, 63, 70, 73, 78, 80, 80, 90, 91, 96, 96, 97, 99, 102, 106, 109, 112, 120, 122, 123, 125, 142, 145, 145, 146, 155, 162, 167, 168, 169, 171]}}, "density_of_states": {"bin_width_cm-1": 10, "percent_of_modes": [0, 2, 6, 6, 9, 6, 6, 4, 8, 5, 11, 3, 7, 6, 5, 3, 7, 6, 1]}, "mean_frequency_cm-1": 95, "mean_frequency_by_element_cm-1": {"Ge": 114, "Sb": 99, "Te": 89}, "debye_temperature_of_the_mean_frequency_K": 183, "widest_gap_cm-1": 0, "zero_point_energy_meV_per_atom": 17.7, "vibrational_free_energy_meV_per_atom": {"50 K": 16, "100 K": 7, "200 K": -26, "298 K": -71, "600 K": -252, "1000 K": -553}, "vibrational_entropy_J_per_K_mol_atoms": {"50 K": 10.7, "100 K": 23.1, "200 K": 38.8, "298 K": 48.4, "600 K": 65.6, "1000 K": 78.3}, "isochoric_heat_capacity_J_per_K_mol_atoms": {"50 K": 14.2, "100 K": 20.9, "200 K": 23.8, "298 K": 24.4, "600 K": 24.8, "1000 K": 24.9}, "isochoric_specific_heat_at_298_K_J_per_g_K": 0.207, "mean_on_site_force_constant_N_per_m": {"Ge": 62, "Sb": 91, "Te": 74}, "rms_displacement_along_one_axis_at_298_K_Å": {"Ge": 0.141, "Sb": 0.158, "Te": 0.149}, "rms_displacement_along_one_axis_at_0_K_Å": {"Ge": 0.051, "Sb": 0.047, "Te": 0.046}, "rms_displacement_by_axis_at_298_K_Å": {"Ge": {"a": 0.138, "b": 0.148, "c": 0.138}, "Sb": {"a": 0.161, "b": 0.169, "c": 0.142}, "Te": {"a": 0.162, "b": 0.141, "c": 0.144}}}, "measured": ["Measured on GeSb2Te4 (trigonal layered septuple-layer structure with Ge/Sb site disorder, R-3m): Debye temperature 164 K (single crystal, calorimetric, low-temperature heat capacity fit).", "Measured on GeSb2Te4 (alloy, R-3m): highest zone-centre phonon 172.5 cm⁻¹ (film, Raman scattering at 633 nm).", "Measured on GeSb2Te4 (layered tetradymite-like, R-3m): standard entropy 44.036 J/(K·mol of atoms) (298 K, silver-saturated, extrapolated from 455-505 K, EMF of galvanic cells).", "Measured on GeSb2Te4 (layered tetradymite-like, R-3m): standard entropy 308.25 J/(mol K), or 44.036 J/(K·mol of atoms) (298 K, silver-saturated, extrapolated from 455-505 K, EMF of galvanic cells).", "Measured on GeSb2Te4 (layered tetradymite-like, R-3m): standard entropy 308.25 J/(mol K) (298 K, silver-saturated, extrapolated from 455-505 K, EMF of galvanic cells)."], "ground_state": {"method": "r²SCAN+rVV10", "program": "dft", "energy_above_hull_meV_per_atom": 83, "magnetic_order": "none"}, "notes_on_the_results": {"notes": ["With so small a gap the electrons are smeared by 0.15 eV, as a metal's are, which can put some of them across it.", "The zone's boundary is listed only where a wave doubles the cell. The softest mode there has 72% of its kinetic energy on Te and 19% on Sb, and moves the atoms mostly along c. Te moves furthest.", "The spectrum has no gap wider than 6 cm⁻¹.", "The displacements are rough, since they rest on long waves that slide layers, chains or molecules past one another.", "The remaining notes are on the crystal's structure and ground state.", "Another structure of this formula, one from Alexandria in space group R-3m, whose strongest bonds, judged by their lengths, form layers, lies 75 meV per atom below the crystal."]}, "run_times": {"this_property": ["r²SCAN+rVV10 single point, 86 runs: from 16 s (14 atoms, 96 k-points) to 3.1 min (28 atoms, 48 k-points) on 16 vCPUs, summing to 74 min.", "phonopy, phonon spectrum and thermal properties from given force constants (14 atoms): 2 s on 4 vCPUs (AMD EPYC).", "phonopy, phonon density of states from given force constants (14 atoms): 1 s on 4 vCPUs (AMD EPYC).", "phonopy, phonon dispersion from given force constants (14 atoms): 1 s on 4 vCPUs (AMD EPYC).", "Together these used 20 vCPU-hours."]}}